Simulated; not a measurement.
{"material": "PtGe₂ on c-BN(110)", "family": "contacts to nitride semiconductors", "design": {"semiconductor": "c-BN", "face": "(110)", "contact": "PtGe2"}, "name": "PtGe₂ on c-BN(110)", "semiconductor": "c-BN", "semiconductor_face": "(110)", "contact": "PtGe2", "contact_structure": "CaCl₂ type", "contact_space_group": "Pnnm", "spin": "none, so any magnetic order is left out", "terminating_element": null, "segregated_element": null, "method": "Periodic cells of alternating semiconductor and contact, each with two interfaces and its own orientation of the contact, which takes the strain. The learned potential PET-MAD chose each cell's endings and arrangement. Our DFT code then relaxed all but the semiconductor's middle in r²SCAN (PAW, 480 eV). A barrier joins r²SCAN's Fermi level to the bulk's HSE06 band edges through the electrostatic potential in that middle, with spin–orbit coupling in the valence edge. It and the interface energy are means of the cell's two interfaces. The interface energy is against the bulk semiconductor and the strained contact, whose strain energy is the learned potential's, at the chemical potentials given, which are in the middle of any range that is left free, and against the pure element for any added atoms. That with no reservoir has each cell at the potentials that favour it least, of those that the two crystals allow. A relaxation has settled once its forces are under 0.12 eV/Å and the next step promises under 0.03 eV, or once they are under 0.35 eV/Å and two steps have gained under 0.03 eV.", "check_against_measurements": {"summary": "This method failed its comparison with measurements on such contacts. Against published electron barriers of 13 contacts on GaN and AlN, it was 1.16 eV off (root mean square), though studies of n-type and p-type layers differ by more than that among themselves. Within one study, the difference between two contacts was 1.00 eV off, which is worse than the 0.42 eV of predicting none. AlGaN₂, BN, most compounds and interface energies are unchecked. That comparison came before the search was made to favour stoichiometric faces, and a rerun of most of its cases was still worse than predicting none. The calculated gaps of GaN and AlN are 3.15 and 5.61 eV, against a measured 3.43 (Liu et al., MRS Proceedings) and 6.02 (Physical Review B 82, 075208, 2010). So these values are this method's, and aren't known to be a real contact's.", "properties": {}}, "notes": ["every interface is clean and at 0 K; the search lets the outer 3 to 4 Å of each crystal mix, which for a reactive metal can take up most or all of the contact, as that may be only 11 Å thick", "the search is short and can miss the lowest arrangement, and the barriers have no image lowering or band bending", "the k-mesh is shifted to leave out the zone's centre, so states at a band's very edge aren't sampled; a negative barrier means that the Fermi level lies in the band, and its size is rough", "VASP supplied the band edges' small steps from the k-mesh to the true extrema, and the spin–orbit shift", "in choosing the cells, any more or less N than a stoichiometric face has was priced at whichever end of the semiconductor's range of chemical potentials favours it least"], "electron_barrier_eV": 2.45, "hole_barrier_eV": 3.34, "hse06_band_gap_eV": 5.78, "interface_energy_J_per_m2": 3.83, "interface_energy_with_no_reservoir_J_per_m2": 4.0, "values_are": "means over the cells", "cells_without_a_result": 0, "barrier_standard_error_eV": 0.16, "barrier_standard_error_is": "from the 0.27 eV by which such a contact's cells usually scatter", "chemical_potentials_against_the_elements_eV": {"B": -1.32, "N": -1.32, "Pt": -0.49, "Ge": -0.24}, "cells": [{"contact_face": "(100)", "contact_strains_percent": [0.6, -0.6], "area_angstrom2": 55.4, "formula": "B84Ge34N84Pt18", "electron_barrier_eV": 2.57, "hole_barrier_eV": 3.21, "interface_energy_J_per_m2": 3.86, "k_mesh": [4, 4, 1], "largest_force_eV_per_angstrom": 0.206, "relaxation_settled": true, "thickest_mixed_layer_angstrom": 0.0, "contact_atoms": 52, "contact_atoms_over_3.6_angstrom_from_the_semiconductors": 36, "structure_from_the_learned_potential": {"lattice_angstrom": [[5.11, 3.613, 0.0], [-5.11, 7.227, 0.0], [2.115, -1.214, 35.571]], "species": ["Ge", "Ge", "Ge", "Ge", "Ge", "Ge", "Pt", "Pt", "Pt", "Ge", "Ge", "N", "N", "B", "N", "N", "N", "N", "B", "B", "B", "B", "B", "N", "N", "N", "B", "N", "B", "B", "N", "B", "B", "N", "B", "N", "N", "N", "B", "B", "N", "N", "N", "B", "B", "B", "B", "N", "N", "N", "B", "B", "N", "N", "B", "B", "B", "N", "B", "N", "N", "N", "N", "N", "N", "B", "B", "B", "B", "B", "B", "N", "N", "N", "N", "N", "N", "B", "B", "B", "B", "B", "B", "N", "N", "N", "N", "N", "N", "B", "B", "B", "B", "B", "B", "N", "N", "N", "N", "N", "N", "B", "B", "B", "B", "B", "B", "N", "N", "N", "N", "N", "N", "B", "B", "B", "B", "B", "B", "N", "N", "N", "N", "N", "N", "B", "B", "B", "B", "B", "B", "B", "B", "N", "B", "N", "B", "B", "N", "N", "N", "B", "N", "B", "B", "B", "N", "B", "N", "B", "B", "N", "N", "N", "N", "B", "N", "B", "B", "N", "B", "B", "N", "B", "N", "N", "N", "B", "B", "B", "B", "B", "N", "N", "N", "N", "B", "N", "N", "Ge", "Ge", "Pt", "Pt", "Pt", "Ge", "Ge", "Ge", "Ge", "Ge", "Ge", "Pt", "Pt", "Pt", "Ge", "Ge", "Ge", "Ge", "Ge", "Ge", "Pt", "Pt", "Pt", "Ge", "Ge", "Ge", "Ge", "Ge", "Ge", "Pt", "Pt", "Pt", "Ge", "Ge", "Ge", "Ge", "Ge", "Ge", "Pt", "Pt", "Pt"], "cartesian_positions_angstrom": [[-0.232, 6.244, -12.668], [1.394, 3.832, -12.587], [-2.035, 8.62, -12.506], [-0.313, 0.774, -11.539], [-2.047, 3.173, -11.552], [-3.762, 5.567, -11.492], [2.838, 3.1, -10.742], [-0.57, 7.722, -10.755], [1.118, 5.466, -10.718], [-1.396, 5.22, -10.206], [0.715, 2.23, -9.843], [-3.852, 8.048, -8.327], [-1.292, 4.422, -8.337], [0.057, 3.609, -8.297], [-1.272, 8.055, -8.294], [1.294, 4.509, -8.298], [3.854, 4.444, -8.276], [1.277, 8.042, -8.27], [2.566, 3.758, -8.205], [-2.548, 7.386, -8.092], [0.005, 7.369, -8.094], [-0.019, 0.145, -8.05], [-2.58, 3.75, -8.055], [2.549, 2.687, -7.065], [-2.56, 6.294, -7.061], [-0.001, 6.277, -7.067], [1.278, 5.393, -7.057], [0.002, 9.895, -7.052], [-1.271, 5.398, -7.049], [-1.289, 9.035, -7.044], [2.558, 6.281, -7.042], [-3.83, 5.402, -7.034], [-1.267, 1.801, -7.026], [0.004, 2.686, -7.02], [1.274, 1.821, -6.994], [-1.286, 4.501, -5.753], [1.276, 4.509, -5.752], [-1.278, 8.12, -5.751], [2.548, 3.616, -5.734], [0.005, 3.605, -5.735], [1.279, 8.115, -5.743], [3.833, 4.501, -5.741], [-3.826, 8.114, -5.744], [0.001, 7.214, -5.732], [-2.55, 7.223, -5.711], [-2.558, 3.6, -5.715], [0.001, -0.005, -5.706], [-2.557, 6.312, -4.474], [-0.001, 6.317, -4.478], [2.548, 2.704, -4.48], [-1.276, 5.416, -4.462], [1.276, 5.41, -4.466], [2.554, 6.311, -4.474], [-0.002, 9.924, -4.47], [-3.833, 5.41, -4.46], [-1.285, 9.03, -4.459], [-1.274, 1.802, -4.456], [-0.001, 2.706, -4.47], [1.273, 1.805, -4.455], [1.278, 8.13, -3.194], [1.278, 0.903, -3.194], [3.832, 4.517, -3.194], [-1.278, 4.517, -3.194], [-1.278, 8.13, -3.194], [1.278, 4.517, -3.194], [-2.555, 7.227, -3.194], [2.555, 3.613, -3.194], [0.0, 3.613, -3.194], [0.0, 7.227, -3.194], [-5.11, 7.227, -3.194], [-2.555, 3.613, -3.194], [-2.555, 6.323, -1.916], [2.555, 2.71, -1.916], [0.0, 2.71, -1.916], [0.0, 6.323, -1.916], [0.0, 9.936, -1.916], [2.555, 6.323, -1.916], [-1.278, 9.033, -1.916], [-1.278, 1.807, -1.916], [1.278, 5.42, -1.916], [-3.832, 5.42, -1.916], [1.278, 1.807, -1.916], [-1.278, 5.42, -1.916], [-1.278, 8.13, -0.639], [3.832, 4.517, -0.639], [1.278, 4.517, -0.639], [1.278, 8.13, -0.639], [1.278, 0.903, -0.639], [-1.278, 4.517, -0.639], [-5.11, 7.227, -0.639], [0.0, 3.613, -0.639], [-2.555, 3.613, -0.639], [-2.555, 7.227, -0.639], [2.555, 3.613, -0.639], [0.0, 7.227, -0.639], [0.0, 9.936, 0.639], [0.0, 2.71, 0.639], [2.555, 6.323, 0.639], [-2.555, 6.323, 0.639], [2.555, 2.71, 0.639], [0.0, 6.323, 0.639], [1.278, 1.807, 0.639], [1.278, 5.42, 0.639], [-1.278, 5.42, 0.639], [-1.278, 9.033, 0.639], [-1.278, 1.807, 0.639], [-3.832, 5.42, 0.639], [1.278, 0.903, 1.916], [1.278, 4.517, 1.916], [-1.278, 4.517, 1.916], [-1.278, 8.13, 1.916], [3.832, 4.517, 1.916], [1.278, 8.13, 1.916], [2.555, 3.613, 1.916], [-2.555, 3.613, 1.916], [0.0, 7.227, 1.916], [-5.11, 7.227, 1.916], [0.0, 3.613, 1.916], [-2.555, 7.227, 1.916], [2.555, 2.71, 3.194], [2.555, 6.323, 3.194], [0.0, 6.323, 3.194], [0.0, 9.936, 3.194], [0.0, 2.71, 3.194], [-2.555, 6.323, 3.194], [-1.278, 1.807, 3.194], [-1.278, 5.42, 3.194], [-3.832, 5.42, 3.194], [1.278, 1.807, 3.194], [1.278, 5.42, 3.194], [-1.278, 9.033, 3.194], [0.002, 0.002, 4.452], [-0.001, 7.219, 4.457], [3.834, 4.513, 4.471], [2.558, 3.611, 4.457], [1.277, 4.509, 4.473], [-2.556, 7.22, 4.461], [-2.552, 3.607, 4.467], [1.279, 0.896, 4.476], [-1.279, 8.119, 4.47], [-1.276, 4.507, 4.478], [0.003, 3.603, 4.465], [1.277, 8.119, 4.476], [-1.283, 9.029, 5.706], [1.279, 5.411, 5.718], [-3.833, 5.411, 5.722], [0.0, 6.311, 5.739], [-1.281, 5.414, 5.723], [2.552, 2.696, 5.739], [-1.275, 1.798, 5.738], [1.273, 1.803, 5.732], [0.001, 9.922, 5.739], [0.0, 2.7, 5.75], [-2.563, 6.313, 5.751], [2.551, 6.313, 5.76], [-0.005, 0.014, 6.995], [3.839, 4.497, 7.02], [2.568, 3.615, 7.022], [-0.002, 7.21, 7.036], [1.284, 4.481, 7.047], [-2.571, 7.23, 7.041], [-2.549, 3.594, 7.055], [-1.28, 8.085, 7.044], [-0.001, 3.593, 7.058], [-1.284, 4.478, 7.058], [1.271, 8.096, 7.072], [1.268, 0.881, 7.064], [-1.291, 9.178, 8.04], [1.239, 5.56, 8.058], [-1.274, 5.565, 8.093], [-3.825, 5.574, 8.101], [1.289, 1.96, 8.197], [-0.007, 6.247, 8.276], [2.582, 2.64, 8.268], [0.012, 2.703, 8.296], [-2.552, 6.252, 8.294], [-1.223, 1.801, 8.298], [2.533, 6.22, 8.333], [-0.015, 9.856, 8.327], [4.541, 4.041, 9.839], [2.431, 7.016, 10.204], [-0.17, 3.658, 10.732], [-1.854, 5.91, 10.745], [1.554, 1.288, 10.746], [0.065, 7.369, 11.477], [3.518, 2.576, 11.534], [1.775, 4.974, 11.556], [-3.323, 6.802, 12.5], [0.106, 2.018, 12.587], [-1.526, 4.438, 12.667], [1.618, 6.686, 13.506], [-0.08, 9.076, 13.437], [3.325, 4.277, 13.471], [-0.213, 5.384, 14.514], [-1.976, 7.732, 14.409], [1.459, 2.943, 14.461], [3.136, 5.932, 15.408], [1.412, 8.364, 15.398], [4.838, 3.51, 15.375], [-0.084, 3.659, 16.364], [-1.8, 6.082, 16.358], [1.623, 1.243, 16.334], [1.808, 4.999, 17.309], [0.093, 7.421, 17.305], [3.518, 2.577, 17.295], [-1.606, 4.405, 18.265], [-3.308, 6.807, 18.277], [0.112, 1.973, 18.254], [1.609, 6.684, 19.208], [-0.086, 9.08, 19.236], [3.328, 4.255, 19.202], [-0.288, 5.352, 20.172], [-1.978, 7.73, 20.194], [1.434, 2.916, 20.157], [3.193, 5.981, 21.053], [1.428, 8.333, 21.154], [4.861, 3.545, 21.112], [-0.085, 3.67, 22.058], [-1.789, 6.065, 22.127], [1.616, 1.264, 22.1]]}, "structure_relaxed_in_r2scan": {"lattice_angstrom": [[5.11, 3.613, 0.0], [-5.11, 7.227, 0.0], [2.131, -1.2, 35.476]], "species": ["Ge", "Ge", "Ge", "Ge", "Ge", "Ge", "Pt", "Pt", "Pt", "Ge", "Ge", "N", "N", "B", "N", "N", "N", "N", "B", "B", "B", "B", "B", "N", "N", "N", "B", "N", "B", "B", "N", "B", "B", "N", "B", "N", "N", "N", "B", "B", "N", "N", "N", "B", "B", "B", "B", "N", "N", "N", "B", "B", "N", "N", "B", "B", "B", "N", "B", "N", "N", "N", "N", "N", "N", "B", "B", "B", "B", "B", "B", "N", "N", "N", "N", "N", "N", "B", "B", "B", "B", "B", "B", "N", "N", "N", "N", "N", "N", "B", "B", "B", "B", "B", "B", "N", "N", "N", "N", "N", "N", "B", "B", "B", "B", "B", "B", "N", "N", "N", "N", "N", "N", "B", "B", "B", "B", "B", "B", "N", "N", "N", "N", "N", "N", "B", "B", "B", "B", "B", "B", "B", "B", "N", "B", "N", "B", "B", "N", "N", "N", "B", "N", "B", "B", "B", "N", "B", "N", "B", "B", "N", "N", "N", "N", "B", "N", "B", "B", "N", "B", "B", "N", "B", "N", "N", "N", "B", "B", "B", "B", "B", "N", "N", "N", "N", "B", "N", "N", "Ge", "Ge", "Pt", "Pt", "Pt", "Ge", "Ge", "Ge", "Ge", "Ge", "Ge", "Pt", "Pt", "Pt", "Ge", "Ge", "Ge", "Ge", "Ge", "Ge", "Pt", "Pt", "Pt", "Ge", "Ge", "Ge", "Ge", "Ge", "Ge", "Pt", "Pt", "Pt", "Ge", "Ge", "Ge", "Ge", "Ge", "Ge", "Pt", "Pt", "Pt"], "cartesian_positions_angstrom": [[-0.224, 6.217, -12.56], [1.367, 3.834, -12.532], [-2.07, 8.621, -12.396], [-0.394, 0.796, -11.528], [-2.101, 3.156, -11.511], [-3.814, 5.529, -11.522], [2.772, 3.112, -10.638], [-0.564, 7.707, -10.617], [1.126, 5.42, -10.518], [-1.482, 5.272, -10.185], [0.675, 2.207, -9.813], [-3.854, 8.072, -8.308], [-1.295, 4.449, -8.301], [0.047, 3.623, -8.309], [-1.275, 8.085, -8.278], [1.284, 4.538, -8.305], [3.865, 4.48, -8.26], [1.284, 8.086, -8.244], [2.568, 3.741, -8.339], [-2.546, 7.398, -8.106], [0.011, 7.364, -8.158], [-0.026, 0.165, -8.044], [-2.584, 3.769, -8.063], [2.544, 2.704, -7.072], [-2.555, 6.321, -7.053], [-0.003, 6.302, -7.06], [1.277, 5.418, -7.075], [0.001, 9.92, -7.036], [-1.266, 5.417, -7.055], [-1.293, 9.064, -7.067], [2.561, 6.307, -7.035], [-3.831, 5.428, -7.053], [-1.264, 1.816, -7.05], [0.009, 2.709, -7.013], [1.277, 1.838, -7.009], [-1.281, 4.516, -5.752], [1.28, 4.515, -5.758], [-1.28, 8.133, -5.754], [2.554, 3.616, -5.764], [0.006, 3.614, -5.749], [1.276, 8.132, -5.738], [3.832, 4.517, -5.736], [-3.829, 8.127, -5.741], [-0.002, 7.229, -5.743], [-2.549, 7.234, -5.725], [-2.557, 3.615, -5.724], [-0.007, 0.01, -5.716], [-2.555, 6.317, -4.47], [0.001, 6.319, -4.475], [2.554, 2.707, -4.475], [-1.274, 5.416, -4.476], [1.279, 5.412, -4.482], [2.556, 6.318, -4.467], [-0.003, 9.934, -4.468], [-3.836, 5.415, -4.469], [-1.282, 9.03, -4.475], [-1.275, 1.805, -4.469], [0.002, 2.711, -4.466], [1.278, 1.809, -4.466], [1.278, 8.13, -3.194], [1.278, 0.903, -3.194], [3.832, 4.517, -3.194], [-1.278, 4.517, -3.194], [-1.278, 8.13, -3.194], [1.278, 4.517, -3.194], [-2.555, 7.227, -3.194], [2.555, 3.613, -3.194], [0.0, 3.613, -3.194], [0.0, 7.227, -3.194], [-5.11, 7.227, -3.194], [-2.555, 3.613, -3.194], [-2.555, 6.323, -1.916], [2.555, 2.71, -1.916], [0.0, 2.71, -1.916], [0.0, 6.323, -1.916], [0.0, 9.936, -1.916], [2.555, 6.323, -1.916], [-1.278, 9.033, -1.916], [-1.278, 1.807, -1.916], [1.278, 5.42, -1.916], [-3.832, 5.42, -1.916], [1.278, 1.807, -1.916], [-1.278, 5.42, -1.916], [-1.278, 8.13, -0.639], [3.832, 4.517, -0.639], [1.278, 4.517, -0.639], [1.278, 8.13, -0.639], [1.278, 0.903, -0.639], [-1.278, 4.517, -0.639], [-5.11, 7.227, -0.639], [0.0, 3.613, -0.639], [-2.555, 3.613, -0.639], [-2.555, 7.227, -0.639], [2.555, 3.613, -0.639], [0.0, 7.227, -0.639], [0.0, 9.936, 0.639], [0.0, 2.71, 0.639], [2.555, 6.323, 0.639], [-2.555, 6.323, 0.639], [2.555, 2.71, 0.639], [0.0, 6.323, 0.639], [1.278, 1.807, 0.639], [1.278, 5.42, 0.639], [-1.278, 5.42, 0.639], [-1.278, 9.033, 0.639], [-1.278, 1.807, 0.639], [-3.832, 5.42, 0.639], [1.278, 0.903, 1.916], [1.278, 4.517, 1.916], [-1.278, 4.517, 1.916], [-1.278, 8.13, 1.916], [3.832, 4.517, 1.916], [1.278, 8.13, 1.916], [2.555, 3.613, 1.916], [-2.555, 3.613, 1.916], [0.0, 7.227, 1.916], [-5.11, 7.227, 1.916], [0.0, 3.613, 1.916], [-2.555, 7.227, 1.916], [2.555, 2.71, 3.194], [2.555, 6.323, 3.194], [0.0, 6.323, 3.194], [0.0, 9.936, 3.194], [0.0, 2.71, 3.194], [-2.555, 6.323, 3.194], [-1.278, 1.807, 3.194], [-1.278, 5.42, 3.194], [-3.832, 5.42, 3.194], [1.278, 1.807, 3.194], [1.278, 5.42, 3.194], [-1.278, 9.033, 3.194], [-0.0, 0.005, 4.465], [-0.003, 7.223, 4.468], [3.832, 4.517, 4.466], [2.555, 3.612, 4.469], [1.278, 4.516, 4.47], [-2.561, 7.226, 4.473], [-2.55, 3.613, 4.474], [1.276, 0.903, 4.477], [-1.281, 8.127, 4.467], [-1.276, 4.517, 4.478], [0.001, 3.608, 4.48], [1.278, 8.126, 4.471], [-1.282, 9.043, 5.716], [1.276, 5.424, 5.728], [-3.829, 5.428, 5.726], [-0.004, 6.324, 5.735], [-1.283, 5.423, 5.75], [2.557, 2.71, 5.737], [-1.27, 1.808, 5.748], [1.276, 1.813, 5.765], [0.004, 9.937, 5.74], [0.003, 2.712, 5.756], [-2.56, 6.328, 5.749], [2.554, 6.324, 5.748], [0.002, 0.03, 7.012], [3.843, 4.512, 7.01], [2.57, 3.621, 7.052], [0.001, 7.227, 7.054], [1.284, 4.497, 7.035], [-2.568, 7.25, 7.068], [-2.547, 3.606, 7.056], [-1.276, 8.109, 7.032], [-0.001, 3.608, 7.078], [-1.283, 4.488, 7.06], [1.274, 8.123, 7.051], [1.272, 0.895, 7.067], [-1.303, 9.192, 8.043], [1.25, 5.57, 8.064], [-1.267, 5.55, 8.164], [-3.824, 5.586, 8.105], [1.29, 1.929, 8.332], [0.008, 6.272, 8.245], [2.588, 2.666, 8.259], [0.007, 2.725, 8.306], [-2.553, 6.272, 8.277], [-1.23, 1.809, 8.308], [2.54, 6.25, 8.301], [-0.023, 9.873, 8.309], [4.513, 4.014, 9.815], [2.356, 7.075, 10.181], [-0.146, 3.615, 10.518], [-1.841, 5.894, 10.61], [1.503, 1.305, 10.64], [0.016, 7.342, 11.509], [3.444, 2.605, 11.533], [1.734, 4.967, 11.513], [-3.338, 6.811, 12.396], [0.097, 2.031, 12.533], [-1.506, 4.411, 12.556], [1.581, 6.689, 13.453], [-0.121, 9.081, 13.387], [3.286, 4.288, 13.448], [-0.255, 5.388, 14.471], [-2.002, 7.727, 14.349], [1.426, 2.977, 14.437], [3.091, 5.963, 15.376], [1.386, 8.362, 15.345], [4.809, 3.522, 15.331], [-0.108, 3.68, 16.326], [-1.825, 6.097, 16.309], [1.608, 1.259, 16.265], [1.78, 5.029, 17.27], [0.08, 7.439, 17.254], [3.5, 2.598, 17.242], [-1.623, 4.428, 18.228], [-3.324, 6.827, 18.232], [0.094, 1.993, 18.203], [1.583, 6.706, 19.178], [-0.106, 9.092, 19.207], [3.307, 4.271, 19.144], [-0.316, 5.359, 20.141], [-2.013, 7.743, 20.145], [1.395, 2.938, 20.092], [3.161, 5.988, 20.998], [1.398, 8.334, 21.127], [4.828, 3.578, 21.048], [-0.114, 3.676, 22.012], [-1.83, 6.071, 22.095], [1.58, 1.276, 22.034]]}}, {"contact_face": "(110)", "contact_strains_percent": [5.4, 4.4], "area_angstrom2": 55.4, "formula": "B96Ge28N96Pt16", "electron_barrier_eV": 2.22, "hole_barrier_eV": 3.56, "interface_energy_J_per_m2": 3.74, "rough_electron_barriers_at_the_semiconductors_upper_and_lower_faces_from_the_field_in_its_middle_eV": [2.49, 1.96], "k_mesh": [4, 4, 1], "largest_force_eV_per_angstrom": 0.202, "relaxation_settled": true, "thickest_mixed_layer_angstrom": 0.0, "contact_atoms": 44, "contact_atoms_over_3.6_angstrom_from_the_semiconductors": 30, "structure_from_the_learned_potential": {"lattice_angstrom": [[5.11, 3.613, 0.0], [-5.11, 7.227, 0.0], [-1.828, 0.963, 36.382]], "species": ["Ge", "Ge", "Ge", "Ge", "Ge", "Ge", "Pt", "Pt", "Pt", "Pt", "Ge", "Ge", "N", "N", "N", "N", "N", "N", "B", "B", "B", "B", "B", "B", "N", "B", "N", "N", "N", "N", "N", "B", "B", "B", "B", "B", "N", "N", "N", "N", "N", "N", "B", "B", "B", "B", "B", "B", "N", "B", "N", "B", "N", "N", "B", "B", "N", "N", "B", "B", "N", "B", "N", "N", "N", "N", "B", "N", "B", "B", "B", "B", "N", "N", "N", "N", "N", "N", "B", "B", "B", "B", "B", "B", "N", "N", "N", "N", "N", "N", "B", "B", "B", "B", "B", "B", "N", "N", "N", "N", "N", "N", "B", "B", "B", "B", "B", "B", "N", "N", "N", "N", "N", "N", "B", "B", "B", "B", "B", "B", "N", "N", "N", "N", "N", "N", "B", "B", "B", "B", "B", "B", "N", "N", "N", "N", "N", "N", "B", "B", "B", "B", "B", "B", "B", "B", "B", "N", "B", "B", "N", "N", "N", "N", "N", "B", "N", "N", "N", "N", "B", "B", "B", "N", "B", "N", "B", "B", "B", "B", "B", "B", "N", "B", "N", "N", "N", "B", "N", "N", "B", "B", "B", "N", "N", "B", "B", "N", "N", "N", "B", "N", "B", "B", "B", "B", "B", "N", "N", "B", "N", "N", "N", "N", "Ge", "Ge", "Pt", "Pt", "Pt", "Pt", "Ge", "Ge", "Ge", "Ge", "Ge", "Ge", "Ge", "Ge", "Pt", "Pt", "Pt", "Pt", "Ge", "Ge", "Ge", "Ge", "Ge", "Ge", "Ge", "Ge", "Pt", "Pt", "Pt", "Pt", "Ge", "Ge"], "cartesian_positions_angstrom": [[-1.173, 2.452, -14.454], [1.396, 4.147, -14.298], [-2.629, 4.546, -13.972], [-0.201, 6.171, -13.926], [-0.65, 9.629, -12.896], [-3.142, 7.933, -12.85], [-0.479, 1.269, -12.375], [0.806, 7.675, -12.299], [2.147, 3.335, -12.071], [-1.798, 5.838, -12.05], [2.358, 5.822, -11.816], [-0.247, 3.67, -11.561], [2.55, 2.605, -9.618], [-2.541, 6.219, -9.608], [-0.016, 2.62, -9.582], [0.003, 9.843, -9.576], [2.551, 6.191, -9.569], [0.012, 6.246, -9.556], [-3.833, 5.56, -9.385], [-1.263, 5.547, -9.393], [1.283, 1.937, -9.363], [-1.264, 9.177, -9.361], [-1.282, 1.909, -9.337], [1.254, 5.545, -9.33], [-3.838, 8.078, -8.346], [-2.55, 7.203, -8.34], [-1.278, 8.079, -8.336], [1.288, 8.082, -8.341], [3.836, 4.45, -8.324], [-1.267, 4.462, -8.328], [1.268, 4.454, -8.321], [-5.107, 7.181, -8.317], [0.009, 7.204, -8.324], [2.549, 3.582, -8.315], [-2.549, 3.6, -8.313], [-0.004, 3.584, -8.276], [-2.553, 6.312, -7.039], [0.003, 9.915, -7.021], [2.555, 2.691, -7.03], [2.556, 6.314, -7.025], [0.004, 6.317, -7.021], [-0.003, 2.686, -7.011], [-3.827, 5.414, -7.006], [-1.274, 5.421, -6.999], [-1.276, 9.025, -6.996], [1.28, 1.796, -6.993], [-1.282, 1.8, -6.985], [1.278, 5.42, -6.983], [1.284, 8.129, -5.755], [-2.552, 7.219, -5.745], [-1.275, 8.118, -5.754], [-0.0, -0.012, -5.737], [1.276, 0.889, -5.752], [-1.274, 4.516, -5.75], [-2.55, 3.617, -5.734], [0.008, 7.225, -5.737], [1.274, 4.508, -5.747], [3.828, 4.502, -5.753], [2.55, 3.604, -5.735], [-0.002, 3.607, -5.726], [-2.553, 6.32, -4.477], [-3.83, 5.42, -4.461], [2.554, 6.32, -4.476], [-0.005, 2.702, -4.469], [0.005, 6.322, -4.473], [-0.002, 9.93, -4.473], [-1.278, 9.028, -4.462], [2.553, 2.702, -4.473], [1.276, 1.802, -4.462], [1.279, 5.417, -4.458], [-1.273, 5.422, -4.459], [-1.281, 1.8, -4.461], [1.278, 8.13, -3.194], [1.278, 0.903, -3.194], [3.832, 4.517, -3.194], [-1.278, 4.517, -3.194], [-1.278, 8.13, -3.194], [1.278, 4.517, -3.194], [-2.555, 7.227, -3.194], [2.555, 3.613, -3.194], [0.0, 3.613, -3.194], [0.0, 7.227, -3.194], [-5.11, 7.227, -3.194], [-2.555, 3.613, -3.194], [-2.555, 6.323, -1.916], [2.555, 2.71, -1.916], [0.0, 2.71, -1.916], [0.0, 6.323, -1.916], [0.0, 9.936, -1.916], [2.555, 6.323, -1.916], [-1.278, 9.033, -1.916], [-1.278, 1.807, -1.916], [1.278, 5.42, -1.916], [-3.832, 5.42, -1.916], [1.278, 1.807, -1.916], [-1.278, 5.42, -1.916], [-1.278, 8.13, -0.639], [3.832, 4.517, -0.639], [1.278, 4.517, -0.639], [1.278, 8.13, -0.639], [1.278, 0.903, -0.639], [-1.278, 4.517, -0.639], [-5.11, 7.227, -0.639], [0.0, 3.613, -0.639], [-2.555, 3.613, -0.639], [-2.555, 7.227, -0.639], [2.555, 3.613, -0.639], [0.0, 7.227, -0.639], [0.0, 9.936, 0.639], [0.0, 2.71, 0.639], [2.555, 6.323, 0.639], [-2.555, 6.323, 0.639], [2.555, 2.71, 0.639], [0.0, 6.323, 0.639], [1.278, 1.807, 0.639], [1.278, 5.42, 0.639], [-1.278, 5.42, 0.639], [-1.278, 9.033, 0.639], [-1.278, 1.807, 0.639], [-3.832, 5.42, 0.639], [1.278, 0.903, 1.916], [1.278, 4.517, 1.916], [-1.278, 4.517, 1.916], [-1.278, 8.13, 1.916], [3.832, 4.517, 1.916], [1.278, 8.13, 1.916], [2.555, 3.613, 1.916], [-2.555, 3.613, 1.916], [0.0, 7.227, 1.916], [-5.11, 7.227, 1.916], [0.0, 3.613, 1.916], [-2.555, 7.227, 1.916], [2.555, 2.71, 3.194], [2.555, 6.323, 3.194], [0.0, 6.323, 3.194], [0.0, 9.936, 3.194], [0.0, 2.71, 3.194], [-2.555, 6.323, 3.194], [-1.278, 1.807, 3.194], [-1.278, 5.42, 3.194], [-3.832, 5.42, 3.194], [1.278, 1.807, 3.194], [1.278, 5.42, 3.194], [-1.278, 9.033, 3.194], [0.002, 3.611, 4.463], [-2.555, 3.616, 4.459], [-2.554, 7.228, 4.465], [1.273, 8.127, 4.469], [-0.002, 7.224, 4.461], [2.555, 3.61, 4.465], [1.276, 4.514, 4.47], [-1.276, 8.128, 4.476], [3.829, 4.514, 4.473], [1.276, 0.9, 4.469], [-1.276, 4.514, 4.472], [-0.002, 0.0, 4.464], [2.555, 6.32, 5.741], [-0.008, 6.318, 5.747], [-0.003, 2.699, 5.742], [-2.551, 6.321, 5.747], [-3.828, 5.42, 5.735], [-1.279, 1.799, 5.743], [1.279, 1.796, 5.742], [2.552, 2.706, 5.755], [1.276, 5.421, 5.733], [0.004, 9.933, 5.752], [-1.282, 5.413, 5.744], [-1.277, 9.036, 5.744], [-0.007, 7.232, 6.984], [2.544, 7.228, 6.985], [-0.002, 3.611, 6.983], [2.556, 3.616, 7.001], [1.267, 8.126, 7.015], [0.008, 0.004, 7.008], [1.284, 0.898, 7.021], [1.274, 4.51, 7.011], [-1.286, 4.503, 7.031], [-2.55, 7.223, 7.018], [3.833, 4.508, 7.028], [-1.274, 8.134, 7.04], [-3.833, 5.424, 8.302], [-1.297, 5.42, 8.318], [1.274, 5.404, 8.302], [2.552, 6.286, 8.314], [-0.005, 2.692, 8.314], [-1.275, 1.804, 8.32], [1.279, 1.806, 8.315], [-2.562, 6.297, 8.321], [-0.005, 6.278, 8.314], [2.556, 2.682, 8.334], [-1.273, 9.041, 8.336], [0.004, 9.921, 8.344], [0.023, 7.356, 9.328], [-2.558, 3.758, 9.337], [0.002, 3.775, 9.346], [2.544, 3.789, 9.351], [-0.002, 0.182, 9.425], [1.268, 0.922, 9.532], [1.278, 8.041, 9.538], [-2.603, 7.281, 9.543], [3.816, 4.46, 9.575], [1.266, 4.455, 9.562], [-1.252, 8.049, 9.589], [-1.289, 4.416, 9.6], [-3.175, 6.41, 11.454], [-0.892, 8.347, 11.613], [4.679, 3.502, 12.021], [-1.841, 4.44, 12.131], [0.636, 6.299, 12.197], [1.841, 1.758, 12.236], [2.142, 4.251, 12.815], [-0.524, 2.378, 12.842], [1.638, 7.702, 13.893], [-1.012, 5.887, 13.921], [0.152, 9.786, 14.278], [-2.468, 8.001, 14.323], [-0.487, 2.461, 15.353], [2.105, 4.288, 15.335], [2.238, 6.771, 16.127], [-0.302, 4.944, 16.11], [-4.164, 7.663, 16.135], [-1.562, 9.49, 16.112], [-2.706, 5.62, 16.895], [-0.144, 7.43, 16.904], [4.382, 3.731, 18.009], [1.88, 1.886, 17.996], [2.913, 5.816, 18.344], [0.409, 3.978, 18.31], [-2.738, 5.674, 19.419], [-0.202, 7.504, 19.433], [-0.044, 10.01, 20.215], [-2.585, 8.114, 20.211], [-1.242, 3.648, 20.199], [1.222, 5.455, 20.213], [0.168, 1.624, 21.012], [2.66, 3.399, 20.972]]}, "structure_relaxed_in_r2scan": {"lattice_angstrom": [[5.11, 3.613, 0.0], [-5.11, 7.227, 0.0], [-1.609, 1.166, 36.366]], "species": ["Ge", "Ge", "Ge", "Ge", "Ge", "Ge", "Pt", "Pt", "Pt", "Pt", "Ge", "Ge", "N", "N", "N", "N", "N", "N", "B", "B", "B", "B", "B", "B", "N", "B", "N", "N", "N", "N", "N", "B", "B", "B", "B", "B", "N", "N", "N", "N", "N", "N", "B", "B", "B", "B", "B", "B", "N", "B", "N", "B", "N", "N", "B", "B", "N", "N", "B", "B", "N", "B", "N", "N", "N", "N", "B", "N", "B", "B", "B", "B", "N", "N", "N", "N", "N", "N", "B", "B", "B", "B", "B", "B", "N", "N", "N", "N", "N", "N", "B", "B", "B", "B", "B", "B", "N", "N", "N", "N", "N", "N", "B", "B", "B", "B", "B", "B", "N", "N", "N", "N", "N", "N", "B", "B", "B", "B", "B", "B", "N", "N", "N", "N", "N", "N", "B", "B", "B", "B", "B", "B", "N", "N", "N", "N", "N", "N", "B", "B", "B", "B", "B", "B", "B", "B", "B", "N", "B", "B", "N", "N", "N", "N", "N", "B", "N", "N", "N", "N", "B", "B", "B", "N", "B", "N", "B", "B", "B", "B", "B", "B", "N", "B", "N", "N", "N", "B", "N", "N", "B", "B", "B", "N", "N", "B", "B", "N", "N", "N", "B", "N", "B", "B", "B", "B", "B", "N", "N", "B", "N", "N", "N", "N", "Ge", "Ge", "Pt", "Pt", "Pt", "Pt", "Ge", "Ge", "Ge", "Ge", "Ge", "Ge", "Ge", "Ge", "Pt", "Pt", "Pt", "Pt", "Ge", "Ge", "Ge", "Ge", "Ge", "Ge", "Ge", "Ge", "Pt", "Pt", "Pt", "Pt", "Ge", "Ge"], "cartesian_positions_angstrom": [[-1.361, 2.407, -14.338], [1.24, 4.066, -14.218], [-2.83, 4.529, -13.845], [-0.376, 6.196, -13.793], [-0.745, 9.661, -12.794], [-3.373, 7.899, -12.775], [-0.698, 1.293, -12.145], [0.636, 7.67, -12.121], [2.018, 3.171, -12.032], [-1.992, 5.87, -11.918], [2.098, 5.713, -11.76], [-0.377, 3.72, -11.47], [2.549, 2.636, -9.579], [-2.559, 6.263, -9.587], [-0.008, 2.674, -9.528], [-0.006, 9.876, -9.553], [2.562, 6.249, -9.522], [0.011, 6.298, -9.53], [-3.842, 5.569, -9.405], [-1.259, 5.545, -9.489], [1.279, 1.966, -9.366], [-1.268, 9.199, -9.364], [-1.282, 1.917, -9.415], [1.265, 5.565, -9.393], [-3.84, 8.109, -8.332], [-2.552, 7.232, -8.362], [-1.279, 8.11, -8.329], [1.283, 8.113, -8.325], [3.832, 4.485, -8.325], [-1.273, 4.501, -8.332], [1.275, 4.491, -8.312], [-5.114, 7.218, -8.343], [0.005, 7.227, -8.334], [2.55, 3.616, -8.336], [-2.549, 3.625, -8.333], [-0.006, 3.624, -8.297], [-2.556, 6.326, -7.035], [0.001, 9.935, -7.015], [2.555, 2.708, -7.02], [2.554, 6.322, -7.018], [-0.0, 6.324, -7.012], [-0.003, 2.706, -7.01], [-3.829, 5.422, -7.015], [-1.278, 5.425, -7.028], [-1.276, 9.035, -7.008], [1.277, 1.811, -7.006], [-1.282, 1.808, -7.01], [1.275, 5.424, -7.006], [1.277, 8.127, -5.749], [-2.554, 7.223, -5.753], [-1.278, 8.127, -5.749], [-0.0, -0.006, -5.745], [1.278, 0.9, -5.752], [-1.281, 4.515, -5.752], [-2.556, 3.611, -5.746], [-0.0, 7.22, -5.745], [1.278, 4.512, -5.744], [3.834, 4.515, -5.748], [2.556, 3.613, -5.744], [-0.004, 3.614, -5.741], [-2.555, 6.322, -4.473], [-3.832, 5.419, -4.469], [2.556, 6.322, -4.468], [0.001, 2.71, -4.469], [-0.0, 6.321, -4.466], [-0.001, 9.934, -4.468], [-1.28, 9.032, -4.467], [2.552, 2.709, -4.47], [1.277, 1.804, -4.468], [1.278, 5.42, -4.466], [-1.278, 5.419, -4.471], [-1.277, 1.807, -4.466], [1.278, 8.13, -3.194], [1.278, 0.903, -3.194], [3.832, 4.517, -3.194], [-1.278, 4.517, -3.194], [-1.278, 8.13, -3.194], [1.278, 4.517, -3.194], [-2.555, 7.227, -3.194], [2.555, 3.613, -3.194], [0.0, 3.613, -3.194], [0.0, 7.227, -3.194], [-5.11, 7.227, -3.194], [-2.555, 3.613, -3.194], [-2.555, 6.323, -1.916], [2.555, 2.71, -1.916], [0.0, 2.71, -1.916], [0.0, 6.323, -1.916], [0.0, 9.936, -1.916], [2.555, 6.323, -1.916], [-1.278, 9.033, -1.916], [-1.278, 1.807, -1.916], [1.278, 5.42, -1.916], [-3.832, 5.42, -1.916], [1.278, 1.807, -1.916], [-1.278, 5.42, -1.916], [-1.278, 8.13, -0.639], [3.832, 4.517, -0.639], [1.278, 4.517, -0.639], [1.278, 8.13, -0.639], [1.278, 0.903, -0.639], [-1.278, 4.517, -0.639], [-5.11, 7.227, -0.639], [0.0, 3.613, -0.639], [-2.555, 3.613, -0.639], [-2.555, 7.227, -0.639], [2.555, 3.613, -0.639], [0.0, 7.227, -0.639], [0.0, 9.936, 0.639], [0.0, 2.71, 0.639], [2.555, 6.323, 0.639], [-2.555, 6.323, 0.639], [2.555, 2.71, 0.639], [0.0, 6.323, 0.639], [1.278, 1.807, 0.639], [1.278, 5.42, 0.639], [-1.278, 5.42, 0.639], [-1.278, 9.033, 0.639], [-1.278, 1.807, 0.639], [-3.832, 5.42, 0.639], [1.278, 0.903, 1.916], [1.278, 4.517, 1.916], [-1.278, 4.517, 1.916], [-1.278, 8.13, 1.916], [3.832, 4.517, 1.916], [1.278, 8.13, 1.916], [2.555, 3.613, 1.916], [-2.555, 3.613, 1.916], [0.0, 7.227, 1.916], [-5.11, 7.227, 1.916], [0.0, 3.613, 1.916], [-2.555, 7.227, 1.916], [2.555, 2.71, 3.194], [2.555, 6.323, 3.194], [0.0, 6.323, 3.194], [0.0, 9.936, 3.194], [0.0, 2.71, 3.194], [-2.555, 6.323, 3.194], [-1.278, 1.807, 3.194], [-1.278, 5.42, 3.194], [-3.832, 5.42, 3.194], [1.278, 1.807, 3.194], [1.278, 5.42, 3.194], [-1.278, 9.033, 3.194], [-0.001, 3.613, 4.469], [-2.556, 3.613, 4.469], [-2.556, 7.226, 4.474], [1.278, 8.13, 4.464], [0.001, 7.227, 4.47], [2.557, 3.612, 4.471], [1.278, 4.514, 4.464], [-1.276, 8.127, 4.469], [3.833, 4.516, 4.467], [1.276, 0.902, 4.465], [-1.279, 4.516, 4.467], [-0.001, -0.002, 4.474], [2.556, 6.319, 5.743], [-0.002, 6.318, 5.745], [-0.001, 2.706, 5.741], [-2.556, 6.321, 5.746], [-3.833, 5.418, 5.747], [-1.276, 1.8, 5.75], [1.279, 1.798, 5.75], [2.557, 2.704, 5.748], [1.278, 5.415, 5.743], [-0.0, 9.932, 5.753], [-1.283, 5.42, 5.749], [-1.276, 9.028, 5.756], [-0.003, 7.233, 7.002], [2.551, 7.233, 6.998], [-0.003, 3.615, 7.002], [2.559, 3.615, 7.008], [1.274, 8.13, 7.011], [0.005, 0.007, 7.024], [1.281, 0.904, 7.015], [1.276, 4.516, 7.013], [-1.281, 4.516, 7.021], [-2.556, 7.223, 7.039], [3.833, 4.516, 7.022], [-1.276, 8.13, 7.037], [-3.827, 5.445, 8.332], [-1.297, 5.436, 8.345], [1.273, 5.418, 8.33], [2.55, 6.301, 8.312], [-0.004, 2.707, 8.313], [-1.277, 1.821, 8.339], [1.281, 1.818, 8.332], [-2.557, 6.316, 8.326], [-0.004, 6.292, 8.317], [2.562, 2.7, 8.332], [-1.268, 9.046, 8.356], [0.002, 9.933, 8.347], [0.029, 7.364, 9.35], [-2.557, 3.769, 9.345], [0.001, 3.782, 9.358], [2.548, 3.8, 9.366], [-0.001, 0.196, 9.445], [1.26, 0.924, 9.522], [1.287, 8.058, 9.519], [-2.604, 7.291, 9.589], [3.812, 4.486, 9.564], [1.266, 4.47, 9.565], [-1.242, 8.068, 9.587], [-1.284, 4.436, 9.587], [-3.08, 6.511, 11.542], [-0.751, 8.376, 11.641], [4.724, 3.57, 12.111], [-1.736, 4.544, 12.212], [0.761, 6.316, 12.218], [2.008, 1.814, 12.316], [2.238, 4.289, 12.882], [-0.376, 2.479, 12.88], [1.728, 7.749, 13.935], [-0.856, 5.935, 13.995], [0.233, 9.836, 14.365], [-2.329, 8.048, 14.412], [-0.372, 2.54, 15.399], [2.216, 4.374, 15.405], [2.342, 6.847, 16.193], [-0.188, 5.021, 16.193], [-4.054, 7.736, 16.196], [-1.467, 9.573, 16.217], [-2.59, 5.7, 16.977], [-0.036, 7.513, 16.99], [4.472, 3.848, 18.073], [1.934, 1.998, 18.066], [2.991, 5.936, 18.428], [0.466, 4.105, 18.411], [-2.672, 5.848, 19.481], [-0.152, 7.65, 19.5], [0.02, 10.154, 20.295], [-2.541, 8.297, 20.312], [-1.215, 3.803, 20.28], [1.287, 5.603, 20.294], [0.196, 1.779, 21.062], [2.734, 3.57, 21.054]]}}, {"contact_face": "(100)", "contact_strains_percent": [5.5, -5.2], "area_angstrom2": 55.4, "formula": "B90Ge24N90Pt16", "electron_barrier_eV": 2.55, "hole_barrier_eV": 3.23, "interface_energy_J_per_m2": 3.91, "rough_electron_barriers_at_the_semiconductors_upper_and_lower_faces_from_the_field_in_its_middle_eV": [2.77, 2.33], "k_mesh": [4, 4, 1], "largest_force_eV_per_angstrom": 0.231, "relaxation_settled": true, "thickest_mixed_layer_angstrom": 0.0, "contact_atoms": 40, "contact_atoms_over_3.6_angstrom_from_the_semiconductors": 27, "structure_from_the_learned_potential": {"lattice_angstrom": [[0.0, 7.227, 0.0], [-7.665, -3.613, 0.0], [-0.013, 1.775, 33.286]], "species": ["Pt", "Pt", "Pt", "Ge", "Ge", "Ge", "Ge", "Ge", "Ge", "Pt", "Pt", "Pt", "N", "N", "N", "N", "N", "N", "B", "B", "B", "B", "B", "B", "N", "N", "N", "N", "B", "B", "N", "N", "B", "B", "B", "B", "N", "N", "N", "N", "N", "N", "B", "B", "B", "B", "B", "B", "N", "B", "B", "N", "B", "N", "N", "B", "N", "B", "N", "B", "N", "N", "N", "B", "B", "N", "N", "B", "B", "N", "B", "B", "N", "N", "N", "N", "N", "N", "B", "B", "B", "B", "B", "B", "N", "N", "N", "N", "N", "N", "B", "B", "B", "B", "B", "B", "N", "N", "N", "N", "N", "N", "B", "B", "B", "B", "B", "B", "N", "N", "N", "N", "N", "N", "B", "B", "B", "B", "B", "B", "N", "N", "N", "N", "N", "N", "B", "B", "B", "B", "B", "B", "N", "N", "N", "N", "N", "N", "B", "B", "B", "B", "B", "B", "N", "B", "N", "N", "B", "B", "B", "N", "B", "B", "N", "N", "B", "B", "B", "N", "B", "N", "N", "B", "N", "B", "N", "N", "B", "B", "B", "N", "N", "N", "B", "N", "N", "B", "B", "N", "B", "B", "B", "B", "B", "N", "B", "N", "N", "N", "N", "N", "Pt", "Pt", "Pt", "Pt", "Ge", "Ge", "Ge", "Ge", "Ge", "Ge", "Pt", "Pt", "Pt", "Ge", "Ge", "Ge", "Ge", "Ge", "Ge", "Pt", "Pt", "Pt", "Ge", "Ge", "Ge", "Ge", "Ge", "Ge"], "cartesian_positions_angstrom": [[-2.55, 1.106, -14.544], [-0.015, 2.327, -14.373], [-5.15, -0.03, -14.373], [-1.75, 6.062, -13.643], [-6.579, 3.77, -13.557], [-3.973, 5.048, -13.389], [-4.046, 1.52, -12.507], [-7.104, 0.31, -12.46], [-1.271, 1.338, -12.246], [-0.204, 6.247, -11.837], [-4.98, 3.659, -11.708], [-4.994, -0.585, -11.647], [-5.098, 2.616, -9.595], [-5.106, -1.013, -9.566], [-7.67, 2.589, -9.575], [-2.548, 2.626, -9.556], [0.006, 2.622, -9.56], [-2.556, -1.015, -9.56], [-1.274, 1.962, -9.358], [-6.382, 1.941, -9.355], [-3.81, -1.69, -9.335], [-6.408, -1.672, -9.34], [-1.294, 5.546, -9.336], [-3.803, 1.956, -9.341], [-1.27, 0.856, -8.338], [-6.387, -2.763, -8.324], [-3.829, 0.856, -8.333], [-6.378, 0.853, -8.34], [-0.0, -0.014, -8.31], [-2.546, -0.027, -8.323], [-1.276, 4.458, -8.32], [-3.837, 4.454, -8.312], [-7.665, -0.031, -8.314], [-2.551, 3.579, -8.305], [-5.102, -0.006, -8.309], [-5.114, 3.593, -8.298], [0.003, 6.302, -7.026], [-5.11, -0.91, -7.03], [-5.106, 2.685, -7.021], [-2.554, -0.923, -7.02], [-7.662, -0.92, -7.016], [-2.554, 2.686, -7.011], [-1.274, 1.791, -6.991], [-1.275, 5.399, -6.984], [-3.836, -1.817, -6.986], [-6.385, 1.788, -6.989], [-6.385, -1.812, -6.98], [-3.825, 1.788, -6.985], [-6.389, 0.888, -5.741], [-7.661, -3.619, -5.735], [-5.109, -0.006, -5.73], [-1.274, 0.888, -5.747], [-2.552, -0.009, -5.732], [-1.281, 4.498, -5.737], [-3.836, 4.504, -5.744], [-7.665, -0.011, -5.727], [-3.832, 0.887, -5.743], [-2.56, 3.604, -5.732], [-6.382, -2.724, -5.743], [-5.107, 3.603, -5.73], [-7.666, 2.706, -4.473], [-2.554, 2.708, -4.471], [-5.109, -0.909, -4.47], [-6.386, 1.805, -4.456], [-1.279, 1.802, -4.457], [-0.0, 2.701, -4.465], [-2.552, -0.907, -4.469], [-3.83, 1.806, -4.456], [-1.277, 5.416, -4.454], [-5.11, 2.705, -4.467], [-3.828, -1.81, -4.457], [-6.386, -1.809, -4.455], [-1.278, 4.517, -3.194], [-1.278, 0.903, -3.194], [-6.387, 0.903, -3.194], [-6.387, -2.71, -3.194], [-3.832, 0.903, -3.194], [-3.832, 4.517, -3.194], [0.0, 0.0, -3.194], [0.0, 3.613, -3.194], [-5.11, 3.613, -3.194], [-5.11, 0.0, -3.194], [-2.555, 3.613, -3.194], [-2.555, 0.0, -3.194], [0.0, 6.323, -1.916], [0.0, 2.71, -1.916], [-5.11, 2.71, -1.916], [-5.11, -0.903, -1.916], [-2.555, 2.71, -1.916], [-2.555, -0.903, -1.916], [-6.387, -1.807, -1.916], [-6.387, 1.807, -1.916], [-3.832, -1.807, -1.916], [-3.832, 1.807, -1.916], [-1.278, 5.42, -1.916], [-1.278, 1.807, -1.916], [-6.387, -2.71, -0.639], [-6.387, 0.903, -0.639], [-3.832, 4.517, -0.639], [-3.832, 0.903, -0.639], [-1.278, 4.517, -0.639], [-1.278, 0.903, -0.639], [-5.11, 0.0, -0.639], [-5.11, 3.613, -0.639], [-2.555, 0.0, -0.639], [-2.555, 3.613, -0.639], [0.0, 0.0, -0.639], [0.0, 3.613, -0.639], [-5.11, -0.903, 0.639], [-5.11, 2.71, 0.639], [-2.555, -0.903, 0.639], [-2.555, 2.71, 0.639], [-7.665, 2.71, 0.639], [-7.665, -0.903, 0.639], [-3.832, 1.807, 0.639], [-3.832, 5.42, 0.639], [-1.278, 1.807, 0.639], [-1.278, 5.42, 0.639], [-6.387, -1.807, 0.639], [-6.387, 1.807, 0.639], [-3.832, 0.903, 1.916], [-3.832, 4.517, 1.916], [-1.278, 0.903, 1.916], [-1.278, 4.517, 1.916], [-6.387, -2.71, 1.916], [-6.387, 0.903, 1.916], [-2.555, 3.613, 1.916], [-2.555, 0.0, 1.916], [0.0, 3.613, 1.916], [0.0, 7.227, 1.916], [-5.11, 0.0, 1.916], [-5.11, 3.613, 1.916], [-2.555, 2.71, 3.194], [-2.555, -0.903, 3.194], [0.0, 2.71, 3.194], [0.0, 6.323, 3.194], [-5.11, -0.903, 3.194], [-5.11, 2.71, 3.194], [-1.278, 5.42, 3.194], [-1.278, 1.807, 3.194], [-6.387, 1.807, 3.194], [-6.387, -1.807, 3.194], [-3.832, 1.807, 3.194], [-3.832, 5.42, 3.194], [-6.386, -2.715, 4.469], [0.001, -0.002, 4.46], [-6.39, 0.896, 4.471], [-1.277, 0.899, 4.469], [-5.11, 3.608, 4.46], [-2.553, -0.003, 4.46], [-7.667, -0.008, 4.462], [-3.838, 4.516, 4.472], [-2.56, 3.611, 4.463], [-5.109, -0.003, 4.464], [-3.83, 0.902, 4.473], [-1.283, 4.511, 4.47], [-6.386, 1.799, 5.718], [-3.834, 1.808, 5.716], [-1.282, 5.414, 5.715], [-7.665, -0.914, 5.738], [-3.835, -1.814, 5.722], [-7.668, 2.691, 5.746], [-5.114, 2.698, 5.744], [-6.39, -1.814, 5.728], [-2.559, -0.913, 5.746], [-1.275, 1.802, 5.728], [-2.554, 2.7, 5.757], [-5.111, -0.912, 5.756], [-7.668, -3.616, 7.011], [-2.55, 0.007, 7.029], [-7.664, -0.013, 7.036], [-1.277, 0.876, 7.033], [-3.834, 4.466, 7.04], [-6.396, -2.75, 7.042], [-5.12, 3.594, 7.045], [-6.395, 0.882, 7.048], [-3.832, 0.875, 7.053], [-2.551, 3.596, 7.052], [-5.119, 0.001, 7.056], [-1.276, 4.485, 7.052], [-3.84, 1.965, 8.074], [-1.268, 5.567, 8.078], [-6.375, 1.959, 8.104], [-3.838, -1.705, 8.102], [-6.413, -1.701, 8.18], [-7.657, -0.926, 8.237], [-1.219, 1.875, 8.23], [-5.105, -0.996, 8.254], [-2.554, -0.985, 8.255], [-5.105, 2.624, 8.291], [-2.552, 2.63, 8.342], [-7.664, 2.654, 8.345], [-0.192, 0.641, 10.035], [-2.844, 3.638, 10.306], [-5.211, -1.867, 10.371], [-2.586, -0.709, 10.468], [-6.103, 0.456, 10.946], [-0.807, 2.642, 11.2], [-3.514, 1.41, 11.213], [-6.128, 3.898, 12.112], [-0.862, 6.379, 12.169], [-3.557, 5.126, 12.225], [-7.657, 0.508, 13.09], [-5.131, 1.716, 13.116], [-2.545, 2.88, 13.147], [-6.73, -1.721, 13.97], [-1.614, 0.687, 13.999], [-4.234, -0.488, 14.046], [-4.201, 3.128, 15.073], [-6.755, 1.901, 15.069], [-1.626, 4.337, 15.07], [-5.129, -1.901, 15.989], [-0.003, 0.508, 15.949], [-2.571, -0.691, 15.966], [-6.066, 0.321, 16.932], [-0.914, 2.718, 16.865], [-3.574, 1.498, 16.887], [-6.048, 3.9, 17.931], [-0.914, 6.296, 17.903], [-3.496, 5.149, 17.957]]}, "structure_relaxed_in_r2scan": {"lattice_angstrom": [[0.0, 7.227, 0.0], [-7.665, -3.613, 0.0], [-0.027, 1.726, 33.051]], "species": ["Pt", "Pt", "Pt", "Ge", "Ge", "Ge", "Ge", "Ge", "Ge", "Pt", "Pt", "Pt", "N", "N", "N", "N", "N", "N", "B", "B", "B", "B", "B", "B", "N", "N", "N", "N", "B", "B", "N", "N", "B", "B", "B", "B", "N", "N", "N", "N", "N", "N", "B", "B", "B", "B", "B", "B", "N", "B", "B", "N", "B", "N", "N", "B", "N", "B", "N", "B", "N", "N", "N", "B", "B", "N", "N", "B", "B", "N", "B", "B", "N", "N", "N", "N", "N", "N", "B", "B", "B", "B", "B", "B", "N", "N", "N", "N", "N", "N", "B", "B", "B", "B", "B", "B", "N", "N", "N", "N", "N", "N", "B", "B", "B", "B", "B", "B", "N", "N", "N", "N", "N", "N", "B", "B", "B", "B", "B", "B", "N", "N", "N", "N", "N", "N", "B", "B", "B", "B", "B", "B", "N", "N", "N", "N", "N", "N", "B", "B", "B", "B", "B", "B", "N", "B", "N", "N", "B", "B", "B", "N", "B", "B", "N", "N", "B", "B", "B", "N", "B", "N", "N", "B", "N", "B", "N", "N", "B", "B", "B", "N", "N", "N", "B", "N", "N", "B", "B", "N", "B", "B", "B", "B", "B", "N", "B", "N", "N", "N", "N", "N", "Pt", "Pt", "Pt", "Pt", "Ge", "Ge", "Ge", "Ge", "Ge", "Ge", "Pt", "Pt", "Pt", "Ge", "Ge", "Ge", "Ge", "Ge", "Ge", "Pt", "Pt", "Pt", "Ge", "Ge", "Ge", "Ge", "Ge", "Ge"], "cartesian_positions_angstrom": [[-2.544, 1.155, -14.362], [-0.038, 2.408, -14.2], [-5.136, 0.051, -14.226], [-1.758, 6.102, -13.464], [-6.626, 3.873, -13.448], [-4.007, 5.079, -13.331], [-3.994, 1.63, -12.322], [-7.05, 0.352, -12.39], [-1.236, 1.261, -12.057], [-0.105, 6.184, -11.714], [-5.064, 3.784, -11.573], [-4.934, -0.524, -11.545], [-5.121, 2.679, -9.572], [-5.088, -0.952, -9.507], [-7.675, 2.638, -9.508], [-2.566, 2.695, -9.553], [0.019, 2.665, -9.572], [-2.556, -0.98, -9.542], [-1.283, 1.966, -9.527], [-6.393, 1.955, -9.375], [-3.806, -1.676, -9.357], [-6.392, -1.675, -9.426], [-1.297, 5.555, -9.358], [-3.814, 1.978, -9.408], [-1.279, 0.898, -8.35], [-6.388, -2.721, -8.321], [-3.83, 0.904, -8.328], [-6.377, 0.889, -8.324], [-0.012, 0.031, -8.334], [-2.547, 0.015, -8.355], [-1.277, 4.479, -8.321], [-3.841, 4.49, -8.304], [-7.66, -0.012, -8.353], [-2.558, 3.603, -8.334], [-5.097, 0.03, -8.314], [-5.12, 3.624, -8.312], [-0.005, 6.333, -7.017], [-5.103, -0.893, -7.016], [-5.118, 2.711, -7.018], [-2.552, -0.896, -7.016], [-7.662, -0.905, -7.024], [-2.554, 2.711, -7.012], [-1.28, 1.811, -7.032], [-1.278, 5.422, -7.008], [-3.825, -1.797, -7.0], [-6.398, 1.816, -7.004], [-6.387, -1.792, -7.013], [-3.828, 1.821, -7.01], [-6.39, 0.901, -5.749], [-7.664, -3.609, -5.743], [-5.107, 0.005, -5.741], [-1.276, 0.902, -5.754], [-2.552, 0.001, -5.746], [-1.281, 4.514, -5.748], [-3.833, 4.519, -5.743], [-7.669, -0.003, -5.752], [-3.831, 0.907, -5.751], [-2.557, 3.609, -5.742], [-6.383, -2.707, -5.751], [-5.109, 3.614, -5.742], [-7.664, 2.71, -4.469], [-2.554, 2.707, -4.467], [-5.111, -0.904, -4.47], [-6.389, 1.806, -4.467], [-1.276, 1.806, -4.471], [0.0, 2.711, -4.472], [-2.554, -0.903, -4.469], [-3.832, 1.808, -4.467], [-1.277, 5.42, -4.467], [-5.112, 2.709, -4.469], [-3.831, -1.804, -4.464], [-6.389, -1.806, -4.468], [-1.278, 4.517, -3.194], [-1.278, 0.903, -3.194], [-6.387, 0.903, -3.194], [-6.387, -2.71, -3.194], [-3.832, 0.903, -3.194], [-3.832, 4.517, -3.194], [0.0, 0.0, -3.194], [0.0, 3.613, -3.194], [-5.11, 3.613, -3.194], [-5.11, 0.0, -3.194], [-2.555, 3.613, -3.194], [-2.555, 0.0, -3.194], [0.0, 6.323, -1.916], [0.0, 2.71, -1.916], [-5.11, 2.71, -1.916], [-5.11, -0.903, -1.916], [-2.555, 2.71, -1.916], [-2.555, -0.903, -1.916], [-6.387, -1.807, -1.916], [-6.387, 1.807, -1.916], [-3.832, -1.807, -1.916], [-3.832, 1.807, -1.916], [-1.278, 5.42, -1.916], [-1.278, 1.807, -1.916], [-6.387, -2.71, -0.639], [-6.387, 0.903, -0.639], [-3.832, 4.517, -0.639], [-3.832, 0.903, -0.639], [-1.278, 4.517, -0.639], [-1.278, 0.903, -0.639], [-5.11, 0.0, -0.639], [-5.11, 3.613, -0.639], [-2.555, 0.0, -0.639], [-2.555, 3.613, -0.639], [0.0, 0.0, -0.639], [0.0, 3.613, -0.639], [-5.11, -0.903, 0.639], [-5.11, 2.71, 0.639], [-2.555, -0.903, 0.639], [-2.555, 2.71, 0.639], [-7.665, 2.71, 0.639], [-7.665, -0.903, 0.639], [-3.832, 1.807, 0.639], [-3.832, 5.42, 0.639], [-1.278, 1.807, 0.639], [-1.278, 5.42, 0.639], [-6.387, -1.807, 0.639], [-6.387, 1.807, 0.639], [-3.832, 0.903, 1.916], [-3.832, 4.517, 1.916], [-1.278, 0.903, 1.916], [-1.278, 4.517, 1.916], [-6.387, -2.71, 1.916], [-6.387, 0.903, 1.916], [-2.555, 3.613, 1.916], [-2.555, 0.0, 1.916], [0.0, 3.613, 1.916], [0.0, 7.227, 1.916], [-5.11, 0.0, 1.916], [-5.11, 3.613, 1.916], [-2.555, 2.71, 3.194], [-2.555, -0.903, 3.194], [0.0, 2.71, 3.194], [0.0, 6.323, 3.194], [-5.11, -0.903, 3.194], [-5.11, 2.71, 3.194], [-1.278, 5.42, 3.194], [-1.278, 1.807, 3.194], [-6.387, 1.807, 3.194], [-6.387, -1.807, 3.194], [-3.832, 1.807, 3.194], [-3.832, 5.42, 3.194], [-6.386, -2.711, 4.47], [-0.001, 0.004, 4.469], [-6.388, 0.903, 4.471], [-1.279, 0.903, 4.469], [-5.111, 3.614, 4.472], [-2.554, 0.0, 4.47], [-7.663, -0.006, 4.471], [-3.833, 4.516, 4.472], [-2.553, 3.614, 4.475], [-5.112, -0.001, 4.476], [-3.832, 0.902, 4.47], [-1.278, 4.516, 4.47], [-6.384, 1.814, 5.735], [-3.833, 1.817, 5.732], [-1.284, 5.426, 5.732], [-7.661, -0.898, 5.73], [-3.834, -1.804, 5.742], [-7.668, 2.706, 5.741], [-5.11, 2.711, 5.739], [-6.392, -1.806, 5.749], [-2.557, -0.899, 5.739], [-1.267, 1.81, 5.752], [-2.551, 2.707, 5.751], [-5.111, -0.902, 5.752], [-7.671, -3.604, 7.034], [-2.545, 0.037, 7.036], [-7.664, 0.01, 7.047], [-1.269, 0.896, 7.029], [-3.827, 4.474, 7.042], [-6.399, -2.737, 7.045], [-5.121, 3.614, 7.064], [-6.388, 0.907, 7.046], [-3.829, 0.901, 7.048], [-2.544, 3.601, 7.06], [-5.114, 0.02, 7.07], [-1.282, 4.507, 7.044], [-3.841, 1.966, 8.113], [-1.288, 5.56, 8.117], [-6.379, 1.964, 8.134], [-3.834, -1.716, 8.142], [-6.428, -1.693, 8.208], [-7.654, -0.882, 8.22], [-1.19, 1.867, 8.294], [-5.107, -0.984, 8.235], [-2.563, -0.941, 8.214], [-5.112, 2.647, 8.293], [-2.551, 2.651, 8.329], [-7.674, 2.668, 8.332], [-0.247, 0.64, 10.004], [-2.804, 3.7, 10.22], [-5.202, -1.837, 10.27], [-2.585, -0.692, 10.379], [-6.136, 0.5, 10.928], [-0.863, 2.614, 11.197], [-3.496, 1.449, 11.121], [-6.156, 3.918, 12.012], [-0.853, 6.343, 12.096], [-3.553, 5.159, 12.16], [-7.661, 0.481, 13.022], [-5.164, 1.738, 13.0], [-2.585, 2.884, 13.088], [-6.725, -1.739, 13.916], [-1.621, 0.668, 13.924], [-4.273, -0.456, 13.973], [-4.244, 3.142, 14.985], [-6.761, 1.906, 15.01], [-1.66, 4.34, 14.969], [-5.134, -1.9, 15.929], [-0.022, 0.508, 15.89], [-2.605, -0.677, 15.86], [-6.087, 0.31, 16.874], [-0.926, 2.73, 16.779], [-3.562, 1.526, 16.786], [-6.058, 3.917, 17.826], [-0.974, 6.306, 17.807], [-3.478, 5.137, 17.849]]}}], "notes_on_the_results": {"notes": ["the search could add or remove atoms at the chemical potentials given, as if from a reservoir, and the interface energy includes what that gained; had the two crystals been their only source, with pure elements left over, the same cells would give 4.00 J/m², or less if those elements reacted in turn"]}, "run_times": ["structure search with the learned potential PET-MAD, 3 runs (220 to 236 atoms): 1,008 to 1,716 s each on 16 vCPUs (AMD EPYC, Intel Xeon).", "r²SCAN relaxation in our DFT code, 3 runs (220 to 236 atoms): 849 to 1,588 s each on 16 vCPUs (Intel Xeon).", "r²SCAN single point in our DFT code (220 atoms): 1,661 s on 16 vCPUs (Intel Xeon).", "r²SCAN single point in our DFT code, 2 runs (220 to 236 atoms): 284 to 385 s each on 16 vCPUs (Intel Xeon)."]}